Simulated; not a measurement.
{"subject": "A step of wet etching: the Si–O bond of Si(OSiH₃)₃–OSiH₃, attacked in water by HF with HCl, with 3 further water molecules", "context": "The cluster is a free molecule that stands for one site of SiO₂, with no lattice to hold it. The etchant is met in HF–HCl cleans. Clusters and etchants are crossed systematically, so this needn't be a workable etch, and one step's rate isn't a film's etch rate.", "cluster_smiles": "[SiH3]O[Si:1](O[SiH3])(O[SiH3])[O:2][SiH3]", "etchant_smiles": "[FH:3].Cl", "numbered_atoms": "1 is the centre, 2 leaves it, and 3 or an atom like it attacks. Protons on N, O, S and halogens are free to move, so the names are of the starting forms.", "total_charge": 0, "method": {"search": "A learned potential (OrbMol-v2), with a correction for the solvent that we fitted to DFT, searched at random for the complexes, intermediates and saddles, with protons passing directly or by way of the other molecules. It kept only paths on which the named etchant breaks the named bond, though a water may bind the centre too, and which leave the cluster's other bonds whole. So an attack by another of the molecules, on another bond or on a capping group may be faster. Most of that search ran on a quicker network that we taught to copy the potential, which then refined the lowest. All structures are closed shells, so no path by way of radicals, or of the solid's own electrons and holes, was searched.", "structures_and_vibrations": "B3LYP-D4 in PySCF, in a C-PCM continuum of water with SMD's radii (but at least 2 Å for metals), then converged the lowest candidates, followed each saddle downhill to both its ends by relaxations in short steps, and gave the vibrations, by differences of its forces. Its basis is def2-SVP on H to F, and def2-TZVP on heavier atoms without the main groups' f functions, with diffuse functions on N, chalcogens and halogens. Every structure, vibration and energy here is from DFT or beyond. ", "energies": "Final energies are single points by PySCF, in the def2-TZVPD basis with density fitting, in SMD's continuum of water at 25 °C, with SMD18's radii for Br and I and at least 2 Å for each metal. Elements past Kr have def2's scalar-relativistic core potentials, and there is no other relativity, no spin–orbit coupling and no counterpoise correction. The second continuum is C-PCM, with 1.2 times the van der Waals radii (1.32 Å for H, and at least 2.4 Å for metals) and no surface tensions. The values in a vacuum are on the same structures. There most ions with two or more negative charges don't bind their last electrons, which only the basis holds in. CCSD(T) is a composite estimate of its basis limit in a vacuum, with ωB97M-V's solvation energy added: Hartree–Fock in quadruple zeta, MP2's correlation extrapolated from triple and quadruple zeta (both by PySCF), and Psi4's DLPNO-CCSD(T) less its local MP2 in triple zeta, with its normal cut-offs, but for a tight one on pairs and looser ones on triples. The bases are jun-cc-pV(n+d)Z for H, B to F and Al to Cl, cc-pwCVnZ for the d block, and aug-cc-pwCVnZ less its highest diffuse shell for the heavier p block, with core potentials from Cu on. The d block's outer cores and the heavier p block's d shells are correlated, and other cores are frozen. On 14 small reactions of ours, the local approximation was 0.014 eV (0.6% of their mean size) from canonical CCSD(T) on average, and at most 0.04 eV (3%), and bound every complex a little too weakly.", "charges_and_bond_orders": "Charges, Wiberg's bond orders (both in intrinsic atomic orbitals) and frontier levels are ωB97M-V's in SMD. Atoms are numbered by their lines in that point's own structure, and angles are in degrees.", "free_energies": "A free energy adds to each method's energy the zero-point and thermal terms of a rigid rotor and harmonic oscillator, with Grimme's free-rotor entropy for soft modes, at 1 mol/L. Each state is the lowest arrangement that was found for it, with no symmetry number or entropy of conformers, so values are for one bond. Changes of conformer and of hydrogen bonds, the moves of protons away from an intermediate's centre or within the reactants' and products' complexes, and a metal's uptake of water are all taken to be fast.", "barriers_and_rates": "The barrier is the largest rise in free energy along the path, from the separate reactants, their complex, or any intermediate that is reached before that rise's top. B3LYP-D4, with estimated thermal terms, judges which minima off the path are so reached. But where such a minimum seemed deep enough to raise the barrier, and its way in lay within about 30 kJ/mol of that top, ωB97M-V at 25 °C settles it for all methods. Every method's barrier is along the path that is lowest by ωB97M-V, which needn't be its own lowest. Rates are Eyring's, with no tunnelling or recrossing. The continuum is that of pure water at 25 °C at every temperature, which is a rough stand-in for a hot or concentrated bath, and its own entropy is counted in the energy. Bringing molecules together costs a gas's entropy here, so a barrier from the separate reactants probably grows too fast with temperature, by roughly 15 kJ/mol in 100 K, and these rates give no reliable activation energy."}, "known_errors": "These calculations missed their check against measurements, in every method. On 31 measured rates of molecules in water, ωB97M-V's barriers are 13 kJ/mol (17%) off on average, which is over a hundredfold in rate. It orders 49 of 53 clearly different pairs of molecules' rates rightly, but its differences are about as far off as the measured ones are large. Against 19 etch rates of Si, Ge and their compounds, each taken as one site's barrier, it's 27 kJ/mol (30%) off, and orders only 16 of 21 clear pairs rightly, so it doesn't predict selectivities. Its 22 activation energies are 30 kJ/mol (51%) too low on average. No molecule tested an oxidation, fluoride's attack on Si, or any bond of Si or Ge but Si–O, and nothing tested HfO₂, ZrO₂, a low-k film or any III–V compound but AlN. For Si–O bonds, ωB97M-V's barriers are 13 kJ/mol (19%) too high on average for four methylsiloxanes with H₃O⁺ and OH⁻, but 30 (30%) too low against six etch rates of silica. In our own tests, three new searches in place of the one, with an earlier and less thorough way of following them up, moved 102 barriers by 4 kJ/mol (6%) on average, 13 of them by over 10, and by at most 26. Converging and vibrating the structures again in a triple-zeta basis on every atom moved 21 smaller cases' barriers by 1.2 kJ/mol (1.4%) on average, and by at most 4. The forces leave out the grid's response. Adding it, on a finer grid, moved 34 structures' free energies by 0.3 kJ/mol on average (0.4% of a typical barrier), and by at most 3.", "separate_reactants": {"about": "The zero of every level is the cluster alone at 1 mol/L, and the etchant together with its waters at 1 mol/L, each in the continuum. That leaves out the coming together of Cl⁻, H₃O⁺ and HF from a dilute bath, whose free energy is +45 kJ/mol by ωB97M-V at 1 mol/L, from three waters round each.", "cluster": {"centre": "Si3", "centre's_charge": 1.95, "centre's_neighbours": [{"atoms": "Si3–O8", "group": "O(Si), which leaves", "length_ang": 1.62, "bond_order": 0.73, "charge": -1.02, "hydrogen_bonds_accepted": 0}, {"atoms": "Si3–O2", "group": "O(Si)", "length_ang": 1.618, "bond_order": 0.73, "charge": -1.01, "hydrogen_bonds_accepted": 0, "angle_from_the_leaving_atom": 110}, {"atoms": "Si3–O4", "group": "O(Si)", "length_ang": 1.62, "bond_order": 0.73, "charge": -1.02, "hydrogen_bonds_accepted": 0, "angle_from_the_leaving_atom": 110}, {"atoms": "Si3–O6", "group": "O(Si)", "length_ang": 1.615, "bond_order": 0.74, "charge": -1.01, "hydrogen_bonds_accepted": 0, "angle_from_the_leaving_atom": 110}], "highest_filled_eV": -11.039, "lowest_empty_eV": 0.713, "imaginary_modes_counted_as_real_per_cm": ["9i"]}, "etchant_with_its_waters": {"molecules": "Cl⁻ + HF + H₃O⁺ + 2 H₂O", "highest_filled_eV": -9.801, "imaginary_modes_counted_as_real_per_cm": ["38i"]}}, "mechanism": "associative: the centre takes a new group, and the bond breaks afterwards", "lowest_path_found": [{"point": "the reactants' complex", "molecules": "Si₅H₁₂O₄ + HF + Cl⁻ + H₃O⁺ + 2 H₂O", "free_energy_at_25_C_kJ_per_mol": {"ωB97M-V": 35.6, "PBE0-D3(BJ)": 36.0, "r²SCAN-D4": 36.3, "LC-ωPBE-D3(BJ)": 37.1, "ωB97M-V in C-PCM": 36.8}, "energy_without_thermal_terms_by_ωB97M-V_kJ_per_mol": -40.3, "centre": "Si3", "centre's_charge": 1.94, "centre's_neighbours": [{"atoms": "Si3–O8", "group": "O(Si), which leaves", "length_ang": 1.63, "bond_order": 0.72, "charge": -1.0, "hydrogen_bonds_accepted": 1}, {"atoms": "Si3–O2", "group": "O(Si)", "length_ang": 1.601, "bond_order": 0.76, "charge": -1.0, "hydrogen_bonds_accepted": 0, "angle_from_the_leaving_atom": 107}, {"atoms": "Si3–O4", "group": "O(Si)", "length_ang": 1.613, "bond_order": 0.75, "charge": -1.01, "hydrogen_bonds_accepted": 0, "angle_from_the_leaving_atom": 111}, {"atoms": "Si3–O6", "group": "O(Si)", "length_ang": 1.635, "bond_order": 0.7, "charge": -1.0, "hydrogen_bonds_accepted": 1, "angle_from_the_leaving_atom": 109}]}, {"point": "saddle 1", "what": "Between the two ends of its descents, Si3–F10 forms, H31 moves from F10 to O13 and H33 moves from O14 to O12.", "unstable_mode_per_cm": "182i", "that_mode_mostly_changes": ["Si3–F10", "F10–H31"], "free_energy_at_25_C_kJ_per_mol": {"ωB97M-V": 67.4, "PBE0-D3(BJ)": 77.6, "r²SCAN-D4": 67.5, "LC-ωPBE-D3(BJ)": 72.3, "ωB97M-V in C-PCM": 75.8}, "energy_without_thermal_terms_by_ωB97M-V_kJ_per_mol": -11.6, "centre": "Si3", "centre's_charge": 1.89, "centre's_neighbours": [{"atoms": "Si3–O8", "group": "O(Si), which leaves", "length_ang": 1.718, "bond_order": 0.57, "charge": -0.98, "hydrogen_bonds_accepted": 1}, {"atoms": "Si3–O2", "group": "O(Si)", "length_ang": 1.633, "bond_order": 0.72, "charge": -1.0, "hydrogen_bonds_accepted": 0, "angle_from_the_leaving_atom": 97}, {"atoms": "Si3–O4", "group": "O(Si)", "length_ang": 1.632, "bond_order": 0.72, "charge": -1.01, "hydrogen_bonds_accepted": 0, "angle_from_the_leaving_atom": 99}, {"atoms": "Si3–O6", "group": "O(Si)", "length_ang": 1.63, "bond_order": 0.73, "charge": -1.0, "hydrogen_bonds_accepted": 0, "angle_from_the_leaving_atom": 96}, {"atoms": "Si3–F10", "group": "F", "length_ang": 2.118, "bond_order": 0.23, "charge": -0.57, "hydrogen_bonds_accepted": 1, "angle_from_the_leaving_atom": 179}], "other_changing_bonds": [{"atoms": "F10–H31", "length_ang": 1.273, "bond_order": 0.29}, {"atoms": "O12–H33", "length_ang": 1.092, "bond_order": 0.54}, {"atoms": "O13–H31", "length_ang": 1.102, "bond_order": 0.53}, {"atoms": "O14–H33", "length_ang": 1.367, "bond_order": 0.29}], "other_imaginary_modes_counted_as_real_per_cm": ["10i"]}, {"point": "intermediate 1", "what": "an adduct", "molecules": "Si₅H₁₂O₄F⁻ + Cl⁻ + 2 H₃O⁺ + H₂O", "free_energy_at_25_C_kJ_per_mol": {"ωB97M-V": 65.9, "PBE0-D3(BJ)": 76.1, "r²SCAN-D4": 67.7, "LC-ωPBE-D3(BJ)": 73.0, "ωB97M-V in C-PCM": 83.1}, "energy_without_thermal_terms_by_ωB97M-V_kJ_per_mol": -31.0, "centre": "Si3", "centre's_charge": 1.89, "centre's_neighbours": [{"atoms": "Si3–O8", "group": "O(Si), which leaves", "length_ang": 1.775, "bond_order": 0.51, "charge": -0.97, "hydrogen_bonds_accepted": 1}, {"atoms": "Si3–O2", "group": "O(Si)", "length_ang": 1.652, "bond_order": 0.7, "charge": -1.01, "hydrogen_bonds_accepted": 0, "angle_from_the_leaving_atom": 90}, {"atoms": "Si3–O4", "group": "O(Si)", "length_ang": 1.661, "bond_order": 0.68, "charge": -1.0, "hydrogen_bonds_accepted": 0, "angle_from_the_leaving_atom": 90}, {"atoms": "Si3–O6", "group": "O(Si)", "length_ang": 1.697, "bond_order": 0.62, "charge": -0.98, "hydrogen_bonds_accepted": 1, "angle_from_the_leaving_atom": 91}, {"atoms": "Si3–F10", "group": "F", "length_ang": 1.751, "bond_order": 0.46, "charge": -0.61, "hydrogen_bonds_accepted": 0, "angle_from_the_leaving_atom": 179}]}, {"point": "saddle 2", "what": "Between the two ends of its descents, H29 moves from O14 to O8.", "unstable_mode_per_cm": "507i", "that_mode_mostly_changes": ["O8–H29", "O14–H29"], "free_energy_at_25_C_kJ_per_mol": {"ωB97M-V": 57.5, "PBE0-D3(BJ)": 66.7, "r²SCAN-D4": 58.3, "LC-ωPBE-D3(BJ)": 63.3, "ωB97M-V in C-PCM": 69.6}, "energy_without_thermal_terms_by_ωB97M-V_kJ_per_mol": -29.4, "note": "By ωB97M-V, with the thermal terms, it lies under a neighbouring minimum, and so is no barrier from that side.", "centre": "Si3", "centre's_charge": 1.9, "centre's_neighbours": [{"atoms": "Si3–O8", "group": "O(Si), which leaves", "length_ang": 1.817, "bond_order": 0.46, "charge": -0.91, "hydrogen_bonds_accepted": 1}, {"atoms": "Si3–O2", "group": "O(Si)", "length_ang": 1.646, "bond_order": 0.71, "charge": -1.01, "hydrogen_bonds_accepted": 0, "angle_from_the_leaving_atom": 89}, {"atoms": "Si3–O4", "group": "O(Si)", "length_ang": 1.656, "bond_order": 0.68, "charge": -1.0, "hydrogen_bonds_accepted": 0, "angle_from_the_leaving_atom": 88}, {"atoms": "Si3–O6", "group": "O(Si)", "length_ang": 1.687, "bond_order": 0.63, "charge": -0.98, "hydrogen_bonds_accepted": 1, "angle_from_the_leaving_atom": 90}, {"atoms": "Si3–F10", "group": "F", "length_ang": 1.732, "bond_order": 0.48, "charge": -0.61, "hydrogen_bonds_accepted": 0, "angle_from_the_leaving_atom": 179}], "other_changing_bonds": [{"atoms": "O8–H29", "length_ang": 1.22, "bond_order": 0.4}, {"atoms": "O14–H29", "length_ang": 1.2, "bond_order": 0.43}]}, {"point": "intermediate 2", "what": "an adduct", "molecules": "Si₅H₁₃O₄F + Cl⁻ + H₃O⁺ + 2 H₂O", "free_energy_at_25_C_kJ_per_mol": {"ωB97M-V": 50.6, "PBE0-D3(BJ)": 60.2, "r²SCAN-D4": 57.7, "LC-ωPBE-D3(BJ)": 55.1, "ωB97M-V in C-PCM": 55.6}, "energy_without_thermal_terms_by_ωB97M-V_kJ_per_mol": -35.4, "centre": "Si3", "centre's_charge": 1.92, "centre's_neighbours": [{"atoms": "Si3–O8", "group": "OH(Si), which leaves", "length_ang": 2.016, "bond_order": 0.31, "charge": -0.83, "hydrogen_bonds_accepted": 0}, {"atoms": "Si3–O2", "group": "O(Si)", "length_ang": 1.621, "bond_order": 0.74, "charge": -1.0, "hydrogen_bonds_accepted": 0, "angle_from_the_leaving_atom": 88}, {"atoms": "Si3–O4", "group": "O(Si)", "length_ang": 1.657, "bond_order": 0.68, "charge": -0.99, "hydrogen_bonds_accepted": 1, "angle_from_the_leaving_atom": 86}, {"atoms": "Si3–O6", "group": "O(Si)", "length_ang": 1.636, "bond_order": 0.71, "charge": -1.0, "hydrogen_bonds_accepted": 0, "angle_from_the_leaving_atom": 83}, {"atoms": "Si3–F10", "group": "F", "length_ang": 1.69, "bond_order": 0.52, "charge": -0.59, "hydrogen_bonds_accepted": 1, "angle_from_the_leaving_atom": 177}]}, {"point": "saddle 3", "what": "Between the two ends of its descents, Si3–O8 breaks.", "unstable_mode_per_cm": "80i", "that_mode_mostly_changes": ["Si3–O8"], "free_energy_at_25_C_kJ_per_mol": {"ωB97M-V": 50.9, "PBE0-D3(BJ)": 61.6, "r²SCAN-D4": 59.4, "LC-ωPBE-D3(BJ)": 57.0, "ωB97M-V in C-PCM": 56.0}, "energy_without_thermal_terms_by_ωB97M-V_kJ_per_mol": -35.0, "centre": "Si3", "centre's_charge": 1.93, "centre's_neighbours": [{"atoms": "Si3–O8", "group": "OH(Si), which leaves", "length_ang": 2.191, "bond_order": 0.23, "charge": -0.85, "hydrogen_bonds_accepted": 0}, {"atoms": "Si3–O2", "group": "O(Si)", "length_ang": 1.611, "bond_order": 0.76, "charge": -1.0, "hydrogen_bonds_accepted": 0, "angle_from_the_leaving_atom": 85}, {"atoms": "Si3–O4", "group": "O(Si)", "length_ang": 1.646, "bond_order": 0.69, "charge": -0.99, "hydrogen_bonds_accepted": 1, "angle_from_the_leaving_atom": 83}, {"atoms": "Si3–O6", "group": "O(Si)", "length_ang": 1.624, "bond_order": 0.72, "charge": -1.0, "hydrogen_bonds_accepted": 0, "angle_from_the_leaving_atom": 80}, {"atoms": "Si3–F10", "group": "F", "length_ang": 1.668, "bond_order": 0.54, "charge": -0.59, "hydrogen_bonds_accepted": 1, "angle_from_the_leaving_atom": 178}]}, {"point": "the products' complex", "molecules": "Si₄H₉O₃F + SiH₄O + Cl⁻ + H₃O⁺ + 2 H₂O", "free_energy_at_25_C_kJ_per_mol": {"ωB97M-V": 29.0, "PBE0-D3(BJ)": 33.4, "r²SCAN-D4": 34.6, "LC-ωPBE-D3(BJ)": 32.8, "ωB97M-V in C-PCM": 32.1}, "energy_without_thermal_terms_by_ωB97M-V_kJ_per_mol": -50.7, "centre": "Si3", "centre's_charge": 2.0, "centre's_neighbours": [{"atoms": "Si3–O8", "group": "OH(Si), which leaves", "length_ang": 3.369, "bond_order": 0, "charge": -0.87, "hydrogen_bonds_accepted": 1}, {"atoms": "Si3–O2", "group": "O(Si)", "length_ang": 1.598, "bond_order": 0.76, "charge": -1.01, "hydrogen_bonds_accepted": 0}, {"atoms": "Si3–O4", "group": "O(Si)", "length_ang": 1.624, "bond_order": 0.72, "charge": -1.01, "hydrogen_bonds_accepted": 1}, {"atoms": "Si3–O6", "group": "O(Si)", "length_ang": 1.596, "bond_order": 0.77, "charge": -1.01, "hydrogen_bonds_accepted": 0}, {"atoms": "Si3–F10", "group": "F", "length_ang": 1.608, "bond_order": 0.63, "charge": -0.58, "hydrogen_bonds_accepted": 0}]}], "barrier": {"at_25_C_kJ_per_mol": {"ωB97M-V": 67.4, "PBE0-D3(BJ)": 77.6, "r²SCAN-D4": 67.7, "LC-ωPBE-D3(BJ)": 73.0, "ωB97M-V in C-PCM": 83.1}, "range_over_the_methods_kJ_per_mol": 15.7, "that_range_as_percent_of_ωB97M-V's_barrier": 23, "by_ωB97M-V_it_runs": "from the separate reactants to saddle 1", "its_parts_by_ωB97M-V_kJ_per_mol": {"energy_in_a_vacuum": -17.8, "the_continuum": 6.2, "zero_point_energy": 12.4, "thermal_enthalpy": -3.7, "minus_T_times_entropy": 70.3}, "the_same_rise_by_the_structures'_B3LYP-D4_kJ_per_mol": 78.9}, "rates": [{"celsius": 25, "barrier_by_ωB97M-V_kJ_per_mol": 67.4, "log10_of_the_rate_per_second_with_1_mol_per_L_of_etchant_with_its_parts_together": {"ωB97M-V": 1.0, "PBE0-D3(BJ)": -0.8, "r²SCAN-D4": 0.9, "LC-ωPBE-D3(BJ)": 0.0, "ωB97M-V in C-PCM": -1.8}}, {"celsius": 80, "barrier_by_ωB97M-V_kJ_per_mol": 79.6, "log10_of_the_rate_per_second_with_1_mol_per_L_of_etchant_with_its_parts_together": {"ωB97M-V": 1.1, "PBE0-D3(BJ)": -0.4, "r²SCAN-D4": 1.0, "LC-ωPBE-D3(BJ)": 0.2, "ωB97M-V in C-PCM": -1.3}}], "another_path": {"mechanism": "associative: the centre takes a new group, and the bond breaks afterwards", "points": ["the reactants' complex", {"point": "saddle 4", "what": "Between the two ends of its descents, Si3–F10 forms, H27 moves from F10 to O14, H30 moves from O12 to O8 and H33 moves from O14 to O13.", "unstable_mode_per_cm": "184i", "that_mode_mostly_changes": ["Si3–F10", "F10–H27"], "free_energy_at_25_C_kJ_per_mol": {"ωB97M-V": 76.2, "PBE0-D3(BJ)": 85.7, "r²SCAN-D4": 77.0, "LC-ωPBE-D3(BJ)": 80.6, "ωB97M-V in C-PCM": 85.1}, "energy_without_thermal_terms_by_ωB97M-V_kJ_per_mol": -5.7, "centre": "Si3", "centre's_charge": 1.9, "centre's_neighbours": [{"atoms": "Si3–O8", "group": "O(Si), which leaves", "length_ang": 1.716, "bond_order": 0.57, "charge": -0.97, "hydrogen_bonds_accepted": 1}, {"atoms": "Si3–O2", "group": "O(Si)", "length_ang": 1.624, "bond_order": 0.72, "charge": -1.0, "hydrogen_bonds_accepted": 0, "angle_from_the_leaving_atom": 100}, {"atoms": "Si3–O4", "group": "O(Si)", "length_ang": 1.63, "bond_order": 0.72, "charge": -1.0, "hydrogen_bonds_accepted": 0, "angle_from_the_leaving_atom": 97}, {"atoms": "Si3–O6", "group": "O(Si)", "length_ang": 1.626, "bond_order": 0.74, "charge": -1.0, "hydrogen_bonds_accepted": 0, "angle_from_the_leaving_atom": 97}, {"atoms": "Si3–F10", "group": "F", "length_ang": 2.173, "bond_order": 0.21, "charge": -0.59, "hydrogen_bonds_accepted": 1, "angle_from_the_leaving_atom": 178}], "other_changing_bonds": [{"atoms": "O8–H30", "length_ang": 1.491, "bond_order": 0.19}, {"atoms": "F10–H27", "length_ang": 1.279, "bond_order": 0.29}, {"atoms": "O12–H30", "length_ang": 1.04, "bond_order": 0.63}, {"atoms": "O13–H33", "length_ang": 1.512, "bond_order": 0.2}, {"atoms": "O14–H27", "length_ang": 1.097, "bond_order": 0.54}, {"atoms": "O14–H33", "length_ang": 1.035, "bond_order": 0.63}]}, "intermediate 2", "saddle 3", "the products' complex"], "barrier_at_25_C_kJ_per_mol": {"ωB97M-V": 76.2, "PBE0-D3(BJ)": 85.7, "r²SCAN-D4": 77.0, "LC-ωPBE-D3(BJ)": 80.6, "ωB97M-V in C-PCM": 85.1}}, "net_reaction": {"about": "That bond's reaction with the neutral reagent, between separate molecules in the continuum with no explicit water, each at 1 mol/L but for water, which is pure. Against eight measured equilibria, ωB97M-V's net reactions are 28 kJ/mol (109%) too favourable for the four in which HF replaces a borate's OH, and 6 (47%) off on average for the rest. Against the NBS tables (Wagman et al., J. Phys. Chem. Ref. Data 11, Suppl. 2, 1982), ωB97M-V in SMD hydrates a lone HF 14 kJ/mol (43%) too weakly, and a water 4 kJ/mol (16%) too strongly, which by itself makes the side with HF too high.", "smiles": "F + [SiH3]O[Si](O[SiH3])(O[SiH3])O[SiH3] >> F[Si](O[SiH3])(O[SiH3])O[SiH3] + O[SiH3]", "free_energy_at_25_C_kJ_per_mol": {"ωB97M-V": -24.6, "PBE0-D3(BJ)": -21.9, "r²SCAN-D4": -27.3, "LC-ωPBE-D3(BJ)": -19.9, "CCSD(T)": -23.9, "ωB97M-V in C-PCM": -21.8}, "energy_without_thermal_terms_by_ωB97M-V_kJ_per_mol": -20.7}, "other_saddles_or_held_points": {"about": "These are the structures' own B3LYP-D4 energies, with no thermal terms, above the reactants' complex. None is on the paths above.", "list": [{"between": ["the reactants' complex", "an adduct"], "is_a_saddle": true, "energy_kJ_per_mol": 54.9, "changing_bonds_ang": ["Si–F 2.19", "O–H 1.53", "F–H 1.26", "O–H 1.03", "O–H 1.11", "O–H 1.03", "O–H 1.53"]}]}, "starts_in_the_search": 10141, "series": ["Si–OSiH₃, with OH or OSiH₃ on the centre, in which what changes is the number of OSiH₃ groups on the centre", "Si–OSiH₃, with F or OSiH₃ on the centre, in which what changes is the number of OSiH₃ groups on the centre", "Si–OSiH₃, with OSiH₃ or CH₃ on the centre, in which what changes is the number of CH₃ groups on the centre", "Si–OSiH₃, with OSiH₃ or H on the centre, in which what changes is the number of H groups on the centre", "Si(OSiH₃)₃–OSiH₃ with each etchant"], "structures_ang": {"the separate cluster": ["Si -1.192 -1.717 2.276", "O -0.596 -0.362 1.550", "Si -0.119 0.371 0.189", "O 1.457 0.733 0.298", "Si 2.892 0.341 1.013", "O -0.957 1.737 -0.004", "Si -1.911 2.668 -0.976", "O -0.377 -0.610 -1.075", "Si 0.247 -1.410 -2.373", "H -0.313 -2.060 3.416", "H -2.563 -1.438 2.763", "H -1.220 -2.835 1.303", "H 3.979 0.722 0.084", "H 2.938 -1.116 1.281", "H 3.029 1.087 2.286", "H -2.137 1.975 -2.267", "H -3.203 2.896 -0.291", "H -1.230 3.962 -1.209", "H -0.202 -0.740 -3.615", "H 1.728 -1.398 -2.302", "H -0.251 -2.804 -2.345"], "the reactants' complex": ["Si 2.285 -0.526 -2.017", "O 1.168 -0.284 -0.831", "Si 0.665 -0.158 0.684", "O 1.672 -0.861 1.729", "Si 2.181 -2.183 2.577", "O 0.548 1.421 1.091", "Si 0.952 2.364 2.409", "O -0.813 -0.841 0.758", "Si -2.159 -0.832 1.743", "F 0.122 1.681 -3.078", "Cl -3.474 1.463 -1.056", "O -0.659 2.739 -1.097", "O -1.809 -0.050 -2.974", "O -1.180 -2.165 -1.745", "H 3.254 -1.549 -1.554", "H 2.998 0.739 -2.297", "H 1.590 -1.011 -3.227", "H 2.806 -1.703 3.829", "H 3.171 -2.928 1.765", "H 1.020 -3.050 2.881", "H 0.388 1.753 3.633", "H 2.426 2.454 2.514", "H 0.363 3.697 2.165", "H -2.450 0.551 2.174", "H -3.274 -1.414 0.970", "H -1.868 -1.671 2.930", "H -1.596 2.412 -1.010", "H -1.530 -0.935 -2.496", "H -0.190 2.372 -0.316", "H -0.185 2.173 -2.183", "H -2.428 0.452 -2.332", "H -1.001 0.533 -3.091", "H -1.066 -1.857 -0.823", "H -1.928 -2.784 -1.724"], "saddle 1": ["Si -1.098 2.373 -2.786", "O -0.975 1.877 -1.217", "Si -0.376 0.632 -0.347", "O 1.245 0.526 -0.190", "Si 2.396 0.852 0.942", "O -1.259 -0.728 -0.189", "Si -1.755 -2.029 -1.070", "O -0.742 1.268 1.205", "Si -1.254 2.787 1.637", "F 0.055 -0.170 -2.260", "Cl 2.559 -2.768 0.283", "O -0.708 -0.611 2.980", "O 2.046 -1.462 -2.313", "O -0.010 -2.732 1.952", "H 0.234 2.502 -3.419", "H -1.956 1.460 -3.575", "H -1.737 3.710 -2.739", "H 2.173 0.081 2.185", "H 2.363 2.301 1.273", "H 3.714 0.523 0.360", "H -2.512 -1.598 -2.269", "H -0.622 -2.891 -1.471", "H -2.662 -2.805 -0.191", "H -1.248 2.817 3.119", "H -2.626 3.047 1.145", "H -0.331 3.821 1.115", "H 1.944 -2.167 -2.977", "H 2.193 -1.919 -1.408", "H -0.733 0.140 2.288", "H -0.061 -0.352 3.661", "H 1.122 -0.863 -2.287", "H 0.820 -2.692 1.401", "H -0.363 -1.539 2.519", "H 0.164 -3.393 2.642"], "intermediate 1": ["Si 0.418 -1.061 3.210", "O -0.187 -0.278 1.894", "Si 0.441 0.707 0.726", "O 0.292 2.362 0.743", "Si 1.172 3.632 1.313", "O 1.300 -0.007 -0.551", "Si 2.956 -0.031 -0.783", "O -1.072 0.584 -0.193", "Si -1.702 1.776 -1.159", "F 1.947 0.838 1.610", "Cl -0.319 -3.695 0.577", "O 0.212 -1.995 -1.798", "O -2.289 -1.811 -2.585", "O -2.353 -1.541 0.063", "H 1.622 -1.859 2.883", "H 0.762 -0.088 4.278", "H -0.647 -1.957 3.718", "H 1.311 3.569 2.789", "H 2.517 3.682 0.693", "H 0.427 4.862 0.950", "H 3.634 -0.923 0.184", "H 3.516 1.335 -0.722", "H 3.139 -0.578 -2.148", "H -0.667 2.357 -2.045", "H -2.357 2.850 -0.376", "H -2.734 1.115 -1.998", "H -2.607 -2.571 -3.100", "H 0.088 -2.644 -1.018", "H -1.803 -0.629 0.015", "H -0.708 -1.849 -2.193", "H -2.600 -1.018 -3.055", "H 0.554 -1.127 -1.381", "H -1.711 -2.267 0.354", "H -2.553 -1.740 -0.896"], "saddle 2": ["Si 0.423 -1.111 3.230", "O -0.157 -0.295 1.920", "Si 0.483 0.687 0.765", "O 0.287 2.331 0.736", "Si 1.124 3.654 1.254", "O 1.313 -0.027 -0.519", "Si 2.962 -0.041 -0.800", "O -1.073 0.552 -0.164", "Si -1.702 1.779 -1.115", "F 1.971 0.847 1.639", "Cl -0.340 -3.739 0.567", "O 0.198 -2.023 -1.769", "O -2.250 -1.786 -2.635", "O -2.364 -1.478 0.084", "H 1.625 -1.907 2.895", "H 0.762 -0.157 4.316", "H -0.655 -2.006 3.707", "H 1.266 3.647 2.730", "H 2.465 3.717 0.627", "H 0.337 4.841 0.844", "H 3.667 -0.917 0.161", "H 3.508 1.332 -0.758", "H 3.112 -0.596 -2.165", "H -0.657 2.336 -1.998", "H -2.332 2.842 -0.303", "H -2.746 1.123 -1.940", "H -2.548 -2.534 -3.179", "H 0.058 -2.673 -0.986", "H -1.713 -0.474 -0.009", "H -0.719 -1.864 -2.177", "H -2.512 -0.985 -3.120", "H 0.545 -1.164 -1.356", "H -1.753 -2.213 0.376", "H -2.585 -1.697 -0.854"], "intermediate 2": ["Si 2.700 0.337 -0.918", "O 1.062 0.326 -0.818", "Si -0.324 0.685 -0.058", "O -1.355 -0.581 0.227", "Si -2.215 -1.067 1.573", "O -0.553 2.104 0.723", "Si -1.253 3.579 0.465", "O 0.572 0.178 1.675", "Si 0.971 1.247 2.922", "F -1.125 1.164 -1.468", "Cl 1.896 -2.429 1.578", "O 1.155 -3.346 -1.273", "O -0.844 -0.558 -3.635", "O -1.082 -2.341 -1.818", "H 3.311 0.570 0.410", "H 3.150 -0.959 -1.473", "H 3.105 1.430 -1.835", "H -2.523 0.115 2.407", "H -3.461 -1.684 1.068", "H -1.441 -2.058 2.349", "H -1.029 4.375 1.693", "H -2.706 3.420 0.224", "H -0.621 4.251 -0.694", "H 1.773 0.442 3.871", "H 1.777 2.368 2.400", "H -0.263 1.726 3.574", "H -0.974 0.217 -3.050", "H 1.025 -0.737 1.669", "H 1.845 -2.994 -1.860", "H 1.413 -3.045 -0.362", "H -0.138 -2.761 -1.617", "H -1.569 -0.521 -4.280", "H -0.995 -1.706 -2.625", "H -1.288 -1.748 -1.045"], "saddle 3": ["Si 2.721 0.355 -0.860", "O 1.078 0.320 -0.813", "Si -0.346 0.709 -0.167", "O -1.360 -0.541 0.175", "Si -2.182 -1.005 1.555", "O -0.540 2.102 0.646", "Si -1.255 3.586 0.510", "O 0.570 0.147 1.742", "Si 0.977 1.228 2.954", "F -1.096 1.164 -1.586", "Cl 1.939 -2.472 1.567", "O 1.163 -3.315 -1.289", "O -0.923 -0.669 -3.721", "O -1.099 -2.374 -1.823", "H 3.287 0.576 0.489", "H 3.200 -0.927 -1.422", "H 3.135 1.468 -1.749", "H -2.435 0.181 2.401", "H -3.461 -1.582 1.085", "H -1.415 -2.027 2.294", "H -0.996 4.304 1.777", "H -2.713 3.424 0.304", "H -0.666 4.331 -0.626", "H 1.761 0.466 3.954", "H 1.798 2.334 2.415", "H -0.257 1.754 3.573", "H -1.025 0.138 -3.179", "H 1.036 -0.750 1.719", "H 1.839 -2.934 -1.873", "H 1.425 -3.033 -0.371", "H -0.142 -2.768 -1.620", "H -1.670 -0.662 -4.339", "H -1.038 -1.768 -2.654", "H -1.309 -1.761 -1.069"], "the products' complex": ["Si 1.874 -2.549 1.484", "O 0.486 -1.995 0.782", "Si -1.060 -1.605 0.676", "O -1.342 -0.151 1.344", "Si -2.329 1.186 1.175", "O -1.622 -1.693 -0.816", "Si -2.291 -1.340 -2.280", "O 0.962 0.364 -1.163", "Si 1.684 -0.758 -2.150", "F -1.883 -2.674 1.552", "Cl 0.929 4.266 0.311", "O -0.272 2.513 -1.990", "O 1.948 1.547 0.879", "O 0.910 0.523 2.980", "H 2.882 -1.469 1.464", "H 2.355 -3.707 0.698", "H 1.588 -2.962 2.877", "H -2.602 1.400 -0.264", "H -1.603 2.331 1.756", "H -3.594 0.941 1.903", "H -3.732 -1.058 -2.087", "H -1.620 -0.156 -2.861", "H -2.113 -2.513 -3.163", "H 2.778 -1.372 -1.368", "H 2.228 -0.095 -3.361", "H 0.724 -1.805 -2.569", "H 1.607 2.499 0.740", "H 1.582 1.000 0.092", "H -1.237 2.464 -1.905", "H 0.019 3.143 -1.285", "H 1.542 1.173 1.748", "H 0.433 1.131 -1.547", "H 0.027 0.264 2.652", "H 0.746 1.158 3.695"], "saddle 4": ["Si 1.097 1.822 1.727", "O 0.556 0.496 0.919", "Si 0.506 -0.236 -0.530", "O 1.820 -1.072 -1.012", "Si 2.653 -2.445 -0.625", "O -0.967 -0.644 -1.087", "Si -2.042 -1.893 -1.010", "O 0.750 1.122 -1.550", "Si 2.129 1.565 -2.374", "F 0.213 -2.000 0.705", "Cl -2.474 2.810 0.906", "O -1.286 2.616 -1.724", "O -2.646 0.113 2.462", "O -0.659 -1.435 2.840", "H 0.274 1.998 2.941", "H 2.510 1.593 2.124", "H 1.034 3.032 0.876", "H 3.064 -2.448 0.797", "H 3.869 -2.424 -1.473", "H 1.872 -3.661 -0.944", "H -2.651 -2.015 0.333", "H -1.410 -3.172 -1.408", "H -3.111 -1.564 -1.984", "H 3.282 1.620 -1.447", "H 2.410 0.624 -3.482", "H 1.857 2.913 -2.921", "H -0.246 -1.714 1.864", "H -1.730 2.667 -0.779", "H -1.927 2.206 -2.335", "H -0.450 1.998 -1.671", "H -2.509 0.938 1.933", "H -3.322 -0.386 1.977", "H -1.454 -0.791 2.681", "H -1.013 -2.232 3.270"]}, "run_times": ["search by a learned potential (OrbMol-v2) plus a model of solvation (34 atoms): 948 s on 32 vCPUs (AMD EPYC).", "convergence of saddles, with the descents to their ends, by B3LYP-D4 in C-PCM water, in PySCF, 5 runs (34 atoms): 942 to 2,561 s each on 16 vCPUs (AMD EPYC).", "relaxation of the lowest candidates by B3LYP-D4 in C-PCM water, in PySCF, 4 runs (34 atoms): 691 to 1,336 s each on 16 vCPUs (AMD EPYC, Intel Xeon).", "vibrations by B3LYP-D4 in C-PCM water, in PySCF, 8 runs (34 atoms): 1,227 to 1,605 s each on 32 vCPUs (AMD EPYC, Intel Xeon).", "def2-TZVPD single points in PySCF, in four functionals in SMD water, and in ωB97M-V also in C-PCM and a vacuum, 11 runs (34 atoms): 795 to 1,842 s each on 8 vCPUs (AMD EPYC, Intel Xeon).", "search by a learned potential (OrbMol-v2) plus a model of solvation, 3 runs (13 to 21 atoms): 192 to 255 s each on 16 vCPUs (AMD EPYC, Intel Xeon).", "relaxation of the lowest candidates by B3LYP-D4 in C-PCM water, in PySCF, 2 runs (17 to 21 atoms): 213 to 409 s each on 8 vCPUs (AMD EPYC).", "vibrations by B3LYP-D4 in C-PCM water, in PySCF, 2 runs (17 to 21 atoms): 227 to 614 s each on 16 vCPUs (AMD EPYC).", "relaxation of the lowest candidates by B3LYP-D4 in C-PCM water, in PySCF, 3 runs (2 to 13 atoms): 12 to 258 s each on 4 vCPUs (AMD EPYC).", "vibrations by B3LYP-D4 in C-PCM water, in PySCF, 3 runs (2 to 13 atoms): 7 to 166 s each on 4 vCPUs (AMD EPYC).", "search by a learned potential (OrbMol-v2) plus a model of solvation, 2 runs (2 to 6 atoms): 11 to 18 s each on 4 vCPUs (AMD EPYC).", "def2-TZVPD single points in PySCF, in four functionals in SMD water, and in ωB97M-V also in C-PCM and a vacuum, 5 runs (2 to 21 atoms): 11 to 406 s each on 4 vCPUs (AMD EPYC)."]}